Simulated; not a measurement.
{"title": "Cl* + H* → HCl(g), at neighbouring atoms of two dimers in one row (Si–Cl and Si–H) on Si(001)-2×1, with one Ge atom in the nearest like top site that isn't bonded to the site", "sort": "recombinative desorption", "process": "epitaxy on Si from the vapour, or its doping, pretreatment or contamination", "equation": "Cl* + H* → HCl(g)", "surface": "Si(001)-2×1, with one Ge atom in the nearest like top site that isn't bonded to the site: rows of dimers, eight to a cell. It is clean but for the reacting site. The site is neighbouring atoms of two dimers in one row (Si and Si), of which the first bears Cl and the second H. In the equation, * marks a group on the surface.", "series": [{"series": "recombinative desorption, as a guest atom changes (reaction: Cl* + H* → HCl(g); crystal: Si; face: (001)-2×1; cover of the other sites: none; at neighbouring atoms of two dimers in one row (Si–Cl and Si–H))", "what_changes": "a guest atom", "here": "with one Ge atom in the nearest like top site that isn't bonded to the site"}, {"series": "recombinative desorption, as the reaction changes (crystal: Si; face: (001)-2×1; cover of the other sites: none; site: neighbouring atoms of two dimers in one row; a guest atom: with one Ge atom in the nearest like top site that isn't bonded to the site)", "what_changes": "the reaction", "here": "Cl* + H* → HCl(g), at neighbouring atoms of two dimers in one row (Si–Cl and Si–H)"}, {"series": "recombinative desorption, as the site changes (reaction: Cl* + H* → HCl(g); crystal: Si; face: (001)-2×1; cover of the other sites: none; a guest atom: with one Ge atom in the nearest like top site that isn't bonded to the site)", "what_changes": "the site", "here": "at neighbouring atoms of two dimers in one row (Si–Cl and Si–H)"}, {"series": "recombinative desorption, as the cover of the other sites changes (reaction: Cl* + H* → HCl(g); crystal: Si; face: (001)-2×1; a guest atom: with one Ge atom in the nearest like top site that isn't bonded to the site; at neighbouring atoms of two dimers in one row (Si–Cl and Si–H))", "what_changes": "the cover of the other sites", "here": "none"}], "method": {"slab": "The slab has 7 atomic layers, and was built at the bulk's r²SCAN+rVV10 lattice constants. Its lowest two layers are held, as is the underside's ending of H. The top's reconstruction and cover were chosen, and weren't tested against others. For this record DFT relaxed all but the 64 held atoms of the slab's 146 (GeSi₁₁₁H₃₃Cl), in a periodic cell of 15.37 by 15.37 Å at 90° (2.36 nm²) that is 25 Å high.", "dft": "Plane-wave PAW DFT in our DFT code, with a cutoff of 510 eV (around which the plane waves fade out), the single k-point (0.25, 0.25), Gaussian smearing of 0.02 eV and a dipole correction. Each gas is one molecule in a box, at the same cutoff. Structures were converged on r²SCAN+rVV10's own forces, to 0.03 eV/Å unless a doubt says otherwise, by our optimiser, in which a learned potential only chooses the next point. Each energy is then a single point with a search for lower electronic states, magnetic ones included. The values in HSE06-D3(BJ), rev-vdW-DF2 and RPBE are such single points on r²SCAN+rVV10's structures, and not those methods' own minima or saddles. RPBE has no dispersion term, so can put a state that dispersion binds, as it does a large adsorbed molecule, far too high.", "search": "Paths were searched with the potential PET-MAD (PET-MAD-S 1.6, learned from r²SCAN without spin), with D3(BJ) added. From 1 choice of reacting atoms it relaxed 96 poses with the bonds half made, tried to climb from 2 of them to saddles, and drove the bonds from 10 other starts, and found 11 paths, repeats included. 2 of the lowest paths were then tried in DFT. The record gives one that runs downhill from the gas if there is one, and otherwise the lowest, preferring those without side reactions. A lower path, or another reaction altogether, may exist.", "zero_point_terms": "They are harmonic, from the vibrations of 9 atoms at and around the reacting bonds, with all the others held. Each is for r²SCAN+rVV10's own states, and needn't suit a method whose value is between others."}, "known_errors": ["This sort of step missed our check against measurements. Against 6 measured barriers to the desorption of H₂ from Si, Ge and diamond, and of HCl and HBr from Ge, with zero-point terms added and the lowest of our mechanisms for each, r²SCAN+rVV10 was off by 0.33 eV on average (15% of their mean size), and too high in 4. On the same structures the error was 0.34 eV (15%) in HSE06-D3(BJ), 0.43 eV (19%) in rev-vdW-DF2, 0.49 eV (21%) in RPBE. Of 8 differences over 0.3 eV between those cases, r²SCAN+rVV10 had the right sign in 8, and was off by 0.63 eV (39%) on average. Most of the references rest on desorption peaks with an assumed prefactor, and are uncertain by about 15%. The largest misses, on diamond, are each for one mechanism. ", "In 94 random steps of this kind, a second search with two to four times the tries found a path more than 0.1 eV lower, or one with no barrier, in 6, where barriers averaged 1.0 eV. Six slower ones hadn't ended, and neither search can find a mechanism that wasn't among its routes.", "On our structures, mostly of non-metals, VASP's single points repeated 133 of r²SCAN+rVV10's barriers to 0.008 eV on average (1% of their mean size), and 159 reaction energies to 0.012 eV (1%). A finer k-mesh moved such values by under 0.01 eV on average (under 1%), and by 0.17 eV at most.", "Energies are electronic ones, extrapolated to no smearing, with no zero-point, thermal or entropy terms and no spin–orbit coupling. They hold for this slab and coverage, and the slab's size wasn't varied for this case."], "reacting_bonds": {"site_and_mechanism": "the two groups join and leave", "bonds_to_form": ["Cl146–H145"], "bonds_to_break": ["Si15–H145"], "bonds_free_to_break_or_stay": ["Si11–Cl146"]}, "outcome": "No saddle was found, and the barrier is unknown. The atoms were dragged into the product's bonding, and fell out of it when they were let go. The path ends -0.52 eV from the products apart, with a force of 2.3 eV/Å, so it may rise well above them.", "values": [{"quantity": "barrier", "definition": "No saddle was found, in r²SCAN+rVV10. The other methods didn't test that.", "eV": null}, {"quantity": "reaction energy", "definition": "The energy of the products apart less that of the surface before the step. It's negative where the step releases energy. The surface after is the lowest of 3 relaxed forms.", "eV": {"r²SCAN+rVV10": 2.64, "HSE06-D3(BJ)": 2.52, "rev-vdW-DF2": 2.17, "RPBE": 1.85}, "agreement": "The slab's 3 methods with dispersion agree on the sign, and span 0.47 eV, or 18% of r²SCAN+rVV10's value. RPBE, without dispersion, has the same sign as r²SCAN+rVV10.", "zero_point_term_to_add_eV": {"r²SCAN+rVV10": -0.09}}], "notes": ["HSE06-D3(BJ)'s values are less sure, since the program warned of the surface before the step and the surface after the step (dispersion reference change)."], "states": {"about": "All of these are r²SCAN+rVV10's, unless a key names another method. An atom's number is its place in the cell, and a bonded neighbour is any atom within about 1.3 times the sum of the covalent radii, which at a saddle can be a mere contact. Energies count from the surface before the step, with any arriving gas far away. Stiff vibrations are the harmonic ones above 1300 cm⁻¹, of the atoms around the reacting bonds alone. Bader's charges are left out where their basins were doubtful, and on a slab with covalent bonds between like atoms, where their signs can mislead. Löwdin's are on another scale, and are too positive by the electrons that their orbitals miss, as their mean shows. Atoms' moments are Hirshfeld's. A slab's gap and edges are those of the whole thin slab at its k-points, surface states and underside included, so they aren't the material's own. Those points omit Γ, so they can overstate even the slab's gap, and serve only to compare states. Where a molecule has no bound empty level, its LUMO is a state of its box. The dipole is the whole cell's, and is positive where its positive end is on top.", "in_order": [{"state": "the surface before the step", "is": "a minimum", "energy_eV": 0.0, "lengths_Å": {"Cl146–H145": 3.89, "Si15–H145": 1.49, "Si11–Cl146": 2.08}, "stiff_vibrations_per_cm": [2172], "bonded_neighbours_Å": {"Si11": "Cl146 2.08, Si23 2.35, Si27 2.35, Si12 2.39", "Si15": "H145 1.49, Si27 2.35, Si31 2.36, Si16 2.40", "H145": "Si15 1.49", "Cl146": "Si11 2.08"}, "loewdin_charges_e": {"Si11": 0.39, "Si15": 0.17, "H145": -0.03, "Cl146": -0.24, "mean of all atoms": 0.04}, "moments_muB": {"cell": 0.0, "Si16": 0.56, "Si12": -0.56}, "gap_eV": {"r²SCAN+rVV10": 0.62, "HSE06-D3(BJ)": 0.98}, "band_edges_from_the_vacuum_eV": {"r²SCAN+rVV10": {"highest_filled": -5.35, "lowest_empty": -4.73}, "HSE06-D3(BJ)": {"highest_filled": -5.51, "lowest_empty": -4.52}}, "dipole_e_Å": -0.34}, {"state": "the path's start", "is": "a minimum", "energy_eV": 0.0, "lengths_Å": {"Cl146–H145": 3.88, "Si15–H145": 1.49, "Si11–Cl146": 2.08}}, {"state": "the path's end", "is": "no minimum, but the point to which the atoms were dragged", "energy_eV": 2.13, "lengths_Å": {"Cl146–H145": 1.69, "Si15–H145": 2.04, "Si11–Cl146": 2.2}}, {"state": "the surface after the step", "is": "a minimum", "bonded_neighbours_Å": {"Si11": "Si23 2.32, Si27 2.33, Si12 2.34", "Si15": "Si16 2.34, Si31 2.38, Si27 2.38"}, "loewdin_charges_e": {"Si11": 0.24, "Si15": -0.12, "mean of all atoms": 0.04}, "gap_eV": {"r²SCAN+rVV10": 0.59, "HSE06-D3(BJ)": 0.97}, "band_edges_from_the_vacuum_eV": {"r²SCAN+rVV10": {"highest_filled": -5.34, "lowest_empty": -4.74}, "HSE06-D3(BJ)": {"highest_filled": -5.5, "lowest_empty": -4.53}}, "dipole_e_Å": -0.3}, {"state": "the leaving gas", "is": "a molecule of HCl", "lengths_Å": {"Cl146–H145": 1.28}, "stiff_vibrations_per_cm": [2972], "bonded_neighbours_Å": {"H145": "Cl146 1.28", "Cl146": "H145 1.28"}, "loewdin_charges_e": {"H145": 0.28, "Cl146": -0.19, "mean of all atoms": 0.05}, "homo_lumo_gap_eV": {"r²SCAN+rVV10": 7.77, "HSE06-D3(BJ)": 8.29}}]}, "structures": {"about": "Positions in Å of the reacting groups and the atoms that hold them, with the vacuum along +z. The slab is periodic in its plane, so two bonded atoms may be printed a cell apart. The minima and saddles are r²SCAN+rVV10's.", "the path's start": "Si11 8.43 7.70 14.95; Si12 10.82 7.66 14.91; Si15 8.37 11.54 14.99; Si16 10.77 11.53 14.94; Si23 7.78 5.81 13.73; Si27 7.78 9.63 13.76; Si31 7.80 13.50 13.80; H145 7.86 11.52 16.39; Cl146 7.65 7.67 16.88", "the surface after the step": "Si11 8.67 7.69 14.52; Si12 10.90 7.68 15.25; Si15 8.31 11.53 15.26; Si16 10.54 11.53 14.54; Si23 7.78 5.66 13.81; Si27 7.79 9.72 13.80; Si31 7.79 13.34 13.80"}, "run_times": ["relaxations with the learned potential PET-MAD and D3(BJ) (146 atoms): 56 s on 8 vCPUs (AMD EPYC).", "r²SCAN+rVV10 relaxation in our DFT code, with the learned potential PET-MAD choosing the steps, 10 runs (144 to 146 atoms): 72 to 506 s each on 16 vCPUs (AMD EPYC).", "r²SCAN+rVV10 single point in our DFT code, with a search for lower electronic states, 12 runs (144 to 146 atoms): 158 to 614 s each on 16 vCPUs (AMD EPYC).", "search for the step's paths with the learned potential PET-MAD and D3(BJ) (146 atoms): 898 s on 16 vCPUs (AMD EPYC).", "r²SCAN+rVV10 search for saddles and their ends in our DFT code, with the learned potential PET-MAD choosing the steps (146 atoms): 11,590 s on 16 vCPUs (AMD EPYC).", "r²SCAN+rVV10 relaxation of a molecule in our DFT code, with the learned potential PET-MAD choosing the steps (2 atoms): 16 s on 8 vCPUs (AMD EPYC).", "r²SCAN+rVV10 single point of a molecule in our DFT code, with a search for lower electronic states (2 atoms): 17 s on 8 vCPUs (AMD EPYC).", "rev-vdW-DF2 single point of a molecule in our DFT code, with a search for lower electronic states (2 atoms): 13 s on 8 vCPUs (AMD EPYC).", "RPBE single point of a molecule in our DFT code, with a search for lower electronic states (2 atoms): 8 s on 8 vCPUs (AMD EPYC).", "HSE06-D3(BJ) single point of a molecule in our DFT code, with a search for lower electronic states (2 atoms): 13 s on 8 vCPUs (AMD EPYC).", "rev-vdW-DF2 single point in our DFT code, with a search for lower electronic states, 2 runs (144 to 146 atoms): 83 to 152 s each on 16 vCPUs (AMD EPYC).", "RPBE single point in our DFT code, with a search for lower electronic states, 2 runs (144 to 146 atoms): 76 to 127 s each on 16 vCPUs (AMD EPYC).", "HSE06-D3(BJ) single point in our DFT code, with a search for lower electronic states, 2 runs (144 to 146 atoms): 19 to 20 s each on one H200.", "r²SCAN+rVV10 force constants by finite differences in our DFT code, 2 runs (144 to 146 atoms): 632 to 2,730 s each on 16 vCPUs (AMD EPYC).", "r²SCAN+rVV10 force constants by finite differences in our DFT code (2 atoms): 27 s on 8 vCPUs (AMD EPYC)."]}